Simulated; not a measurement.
{"formula": "Ba2ZnZrS5", "space_group": "Cmc2_1", "property": "spontaneous polarisation and its reversal", "method": {"name": "r²SCAN+rVV10, by the Berry phase along a path from a relaxed non-polar structure, at 0 K", "program": "The DFT code, with our own scripts for that structure, the path, the branch and the barrier", "known_error": "In our tests on 22 ferroelectric phases, the polarisation at 0 K was typically 28% from the one measured at finite temperature and usually too high, by half or more in all five with barriers under 5 meV per atom. At worst it was 6.6 times the measured one in SrBi₂Ta₂O₉ and 3.5 times in Sn₂P₂S₆, or 1.9 and 2.3 times other published values, which we took up only after seeing those misses. No measurement tests the barrier or the field."}, "notes": ["The polarisation is the change from the reference, a non-polar structure halfway to the reversed crystal, on the one branch that the Berry phase follows over 6 points of a path from there to the crystal, which are interpolated and not relaxed. It is the charge that this route carries, and one that moves other atoms, or turns whole molecules, can give another size or the opposite sign.", "The reference was relaxed with its symmetry held, and is given with its own axes, origin and order of sites.", "The reference is the top of the path. Another route could be easier.", "The ideal field comes from the path's steepest slope of the energy against the polarisation, with the whole crystal turning over at once. Real crystals switch at far lower fields, by moving the walls between domains, if they don't break down first.", "The search went on to far references, which take a large shear, or a shift of over 1.2 Å for some atom or 0.56 Å as a root mean square.", "Of three far references that were found, DFT was given only the one that a learned potential, PET-OMat, chose after relaxing each itself. No value here is the potential's.", "References were sought only in the crystal's primitive cell. An antipolar order that needs a larger cell wasn't tried, and could lie far lower, even below the crystal.", "The remaining notes are on the crystal's structure and ground state.", "The gap in r²SCAN+rVV10 is typically 20 to 30% too narrow, by our tests."], "structure": {"cell": {"a": 3.963, "b": 17.829, "c": 12.6}, "sites": [["Ba", "4a", 0, 0.1123, 0], ["Ba", "4a", 0, 0.1271, 0.3777], ["Zn", "4a", 0, 0.4436, 0.2421], ["Zr", "4a", 0, 0.2084, 0.6739], ["S", "4a", 0, 0.0606, 0.6435], ["S", "4a", 0, 0.2885, 0.0398], ["S", "4a", 0, 0.307, 0.3119], ["S", "4a", 0, 0.3465, 0.6854], ["S", "4a", 0, 0.4991, 0.4026]], "relaxed_in": "r²SCAN+rVV10", "starting_structure": "a calculated one from the Alexandria database"}, "values": {"spontaneous_polarisation_μC_per_cm2": 24.5, "switching_barrier_upper_bound_meV_per_atom": 87.9, "polar_well_depth_upper_bound_meV_per_atom": 87.9, "ideal_switching_field_upper_bound_MV_per_cm": 43.2, "its_components_along_the_axes_μC_per_cm2": {"c": 24.5}, "quanta_between_branches_μC_per_cm2": {"c": 45.4}, "shifts_along_the_polarisation_Å": {"Ba1": 0.52, "Ba2": 0.04, "Zn": 0.95, "Zr": 0.09, "S1": -0.29, "S2": 0.09, "S3": 0.14, "S4": 0.24, "S5": -0.18}, "reference_band_gap_eV": 0.79, "reference_energy_above_the_crystal_meV_per_atom": 87.9, "reference_structure": {"space_group": "Cmcm", "cell": {"a": 4.005, "b": 17.584, "c": 12.328}, "sites": [["Ba", "8f", 0, 0.3801, 0.0425], ["Zn", "4c", 0, 0.0041, 0.25], ["Zr", "4c", 0, 0.7176, 0.25], ["S", "4a", 0, 0, 0], ["S", "4c", 0, 0.5678, 0.25], ["S", "4c", 0, 0.8655, 0.25], ["S", "8f", 0, 0.2102, 0.116]]}}, "ground_state": {"method": "r²SCAN+rVV10", "program": "dft", "energy_above_hull_meV_per_atom": 24, "magnetic_order": "none"}, "notes_on_the_results": {"notes": ["The shifts of the crystal's sites run from the reference to the crystal, and are measured from the mean of the S atoms. The largest shift in any direction is 1.33 Å, of Zn.", "The path has a gap at every point that was calculated.", "A far one, in space group C2/c, lies 294 meV per atom above the crystal. It gives no polarisation, since it has no gap, or one under 0.15 eV, in r²SCAN+rVV10 (whose gaps are usually too narrow)."]}, "run_times": {"this_property": ["r²SCAN+rVV10 relaxation, 5 runs (18 atoms): from 11 s (81 k-points, 2 steps) to 46 s (240 k-points, 6 steps) on 16 vCPUs (AMD EPYC), summing to 2.0 min.", "r²SCAN+rVV10 single point, 2 runs (18 atoms): 10 s (120 k-points) and 20 s (240 k-points) on 16 vCPUs (AMD EPYC).", "r²SCAN+rVV10 single point with band energies, 3 runs (18 atoms, 81 k-points): from 9 s (bands at 18 k-points) to 18 s (bands at 86 k-points) on 16 vCPUs (AMD EPYC), summing to 38 s.", "r²SCAN+rVV10 single point with Berry-phase polarisation, 6 runs (18 atoms, 98 k-points): 11 to 18 s each on 16 vCPUs (AMD EPYC), summing to 84 s.", "The learned potential PET-OMat, screening of polarisation-switching paths (18 atoms, 3 paths): 40 s on 4 vCPUs (AMD EPYC).", "Together these used 76 vCPU-minutes."]}}